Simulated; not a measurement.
{"property": "core-level binding energies and their shifts (XPS)", "surface": "amorphous SiO₂ with 4.1 Si–CH₃ per nm²", "species": "EtCOOH (propionic acid), after a reaction on the surface. It has become C4H9O2 (with CH3 from the slab, bonded to the surface's Si). Within the slab 1 Si–C bond opened.", "structure_from": "r²SCAN+rVV10 in our DFT code relaxed it, after a search with a learned potential. That search was for the whole adsorbate and met this product on the way, so other products may lie lower, and the barrier to it wasn't calculated. In that functional it lies at -1.17 eV from the clean slab and the free adsorbate.", "series": ["Core levels of the products of the adsorption of the carboxylic acids, RCOOH, on amorphous SiO₂ with 4.1 Si–CH₃ per nm², changing the group R", "Core levels of the products of the adsorption of ethyl compounds, EtX, on amorphous SiO₂ with 4.1 Si–CH₃ per nm², changing the head group X", "Core levels of the products of the adsorption of EtCOOH on the metals, nitrides and oxides that meet in selective deposition, changing the surface", "Core levels of the products of the adsorption of EtCOOH on amorphous SiO₂, changing how the surface is ended"], "slab": "The slab was cut from a glass that the learned potential PET-MAD-S 1.6 quenched from the melt, and that r²SCAN+rVV10 relaxed to zero stress. Its lower part is held, and the cut bonds there are capped with H or OH. That potential chose which silanols to condense, and annealed the top, and r²SCAN+rVV10 then chose among several forms. CH₃ took the place of every silanol's OH, and one Si bears two. Here its cell has 56 O, 29 Si, 30 H and 9 C in all, on 1.45 nm², which makes 0.69 of the added species per nm². This is one patch of 1.5 nm² of one glass, whose sites differ from each other and from other patches'. It has strained small rings, and hollows about 5 Å deep. Its CH₃ are crowded, so taking one off can also release strain.", "definition": "A binding energy is the energy that takes one electron out of that atom's core shell, with the other electrons relaxed and the nuclei held, as in the main line of an X-ray photoelectron spectrum (XPS). It counts from the clean face's vacuum level, with the substrate's own lines held where they are on the clean face, as spectra are aligned in practice. A measured spectrum counts from the sample's Fermi level, and so lies several eV lower, so it's the distances between the lines here, the substrate's included, that compare with one. A shift is this line less the other, so that a positive one is a higher binding energy. Its initial-state part is the change in the depth of the shell's Kohn–Sham level without a hole, and its final-state part is the rest, which is negative where the hole is better screened. Satellites, multiplets and vibrations are left out.", "method": "Plane-wave PAW DFT in VASP 6.6.1, in r²SCAN, HSE06 and PBEsol, all on that one structure, with a cutoff of 450 eV, real-space projectors, Gaussian smearing of 0.05 eV, the Γ point, and the Coulomb kernel cut off across the vacuum. The PAW files are O, Si_GW, H and C. Each energy is the difference of two self-consistent total energies, with and without the hole (ΔSCF). The hole is spherical and has no spin, and the rest of the core is frozen. The runs have no spin. The electron leaves the slab. Our own classical correction turns the thin slab, with a hole in every cell, into a thick solid with one hole. It treats the hole as a charge in a layered dielectric (after Komsa and Pasquarello, Phys. Rev. Lett. 110, 095505, 2013), whose permittivity is the slab's own answer to a field in r²SCAN. With a hole the bands' fillings are held, with few or no empty bands, so VASP's warnings of too few bands and of their order are expected. The energy is minimised until a step gains under 3 meV, or for at most 16 steps (twice, if those still gain over 30), in PBEsol from the ground state's orbitals, and then in each other functional from the last one's. That aims at the state which grows out of the ground state, though where the hole pulls an empty level down, electrons can drift into it. Charges are Bader's, from critic2, and count the hole's own. They're only a rough guide to a shift, since a hole makes its atom's basin swell, and the border between two atoms of one element moves easily. So a species' gain of Bader electrons overstates what the hole draws from the slab, most of all where its atom is bonded to the surface. A bond here is a distance within about 0.4 Å of the sum of two covalent radii.", "scale": "The calculation gives only differences, so each functional is made to match one measured line of each element, which no shift depends on: O 1s at 539.9 eV in H2O gas (as given by Ozaki et al., 2016); C 1s at 290.84 eV in CH4 gas (as given by Wang and Chong, 2025); Si 2p3/2 at 107.1 eV in SiH4 gas (our estimate from the 107.3 eV that Ozaki et al., 2016 give for Si 2p, which we take for the doublet's centre).", "known_errors": "Our lab check was on OH, water and small molecules on oxides, half of them on TiO₂. r²SCAN missed 14 measured shifts between two lines of one element in one sample by 0.30 eV on average, or 11% of their mean size (HSE06 by 0.31 eV and PBEsol by 0.29 eV), and by 1.1 at most, and had the right sign in 14 of the 14 of 0.2 eV or more. It missed 4 distances between lines of unlike elements by 0.34 eV on average, or 0.16% (HSE06 by 0.26 eV and PBEsol by 0.53 eV), and by 0.5 at most. That met our own marks. It had no case like this one, with such a species on this sort of substrate, so these values' errors may be larger. On the molecules by which we chose the PAW files, r²SCAN's shifts differed on average from those of all-electron PySCF, whose whole core relaxes, by 0.03 eV for O (2%; 8 molecules; 0.05 eV in the final-state part alone), 0.05 eV for C (1%; 10 molecules; 0.03 eV in the final-state part alone) and 0.18 eV for Si (7%; 6 molecules; 0.11 eV in the final-state part alone). In tests on a few insulators and semiconductors, a line moved by 0.03 eV on average and 0.16 at most with the holes twice as far apart, at the same coverage (21 holes, in PBEsol); by 0.03 eV on average and 0.10 at most with a thicker slab (9 holes, in PBEsol); by 0.01 eV on average and 0.08 at most with a finer k-mesh (15 holes, in PBEsol); by 0.03 eV on average and 0.13 at most with a cutoff of 600 eV and exact projectors (9 holes, in r²SCAN). Between our thin slabs of one compound, the distance of the substrate's own lines from each other varies by up to about 0.4 eV (0.7 in SrTiO₃). No shift of a surface species from a free molecule was checked against measurements, and such a one also has the error of the face's vacuum level. The lines are for this coverage, and include the field of the species in the other cells. In three PBEsol tests outside metals, a quarter of the coverage moved a line by 0.14 to 0.37 eV, or 14 to 27% of the species' change to the vacuum level. A line also depends on its structure: bonds 0.02 Å shorter moved one molecule's Hf 4f by 0.22 eV.", "substrate": {"about": "Its own lines are of a hole on one atom near the clean slab's middle, which is only 5 Å under its outermost atoms, moved by their initial-state shifts to the mean of that element's atoms there.", "binding_energy_eV": {"Si 2p3/2": {"r²SCAN": 108.09, "HSE06": 108.1, "PBEsol": 107.83}, "O 1s": {"r²SCAN": 537.34, "HSE06": 537.28, "PBEsol": 537.31}}, "standard_deviation_of_those_atoms'_levels_in_r²SCAN_eV": {"Si": 0.22, "O": 0.18}, "electronic_permittivity_in_the_slab's_middle_in_r²SCAN": 2.3, "change_of_the_vacuum_level_from_the_clean_face's_in_r²SCAN_eV": 0.1}, "lines": [{"line": "O 1s", "atom": "O1", "which_is": "O in C3H6O2, bonded to C, and to Si of the surface", "atoms_like_it_with_itself": 1, "bond_lengths_ang": {"C": [1.44], "surface Si": [1.62]}, "height_over_the_clean_face's_outermost_heavy_atom_ang": -0.5, "binding_energy_eV": {"r²SCAN": 537.01, "HSE06": 537.0, "PBEsol": 537.05}, "shifts": [{"from": "the substrate's own line", "eV": {"r²SCAN": -0.32, "HSE06": -0.27, "PBEsol": -0.25}, "initial-state_part_in_r²SCAN_eV": -0.29, "final-state_part_in_r²SCAN_eV": -0.03}, {"from": "free EtCOOH's O bonded to C", "eV": {"HSE06": -1.06, "PBEsol": -1.07}, "initial-state_part_in_r²SCAN_eV": 0.13, "final-state_part_in_r²SCAN_eV": -1.17}], "in_r²SCAN": {"bader_charge_without_and_with_the_hole_e": [-1.4, -0.79], "species'_gain_of_bader_electrons_with_the_hole": 0.32, "correction_for_the_hole's_images_already_included_eV": 2.35}}, {"line": "C 1s", "atom": "C2", "which_is": "C in C3H6O2, bonded to 2 O and C, and to C of the surface", "atoms_like_it_with_itself": 1, "bond_lengths_ang": {"O": [1.41, 1.44], "C": [1.53], "surface C": [1.51]}, "height_over_the_clean_face's_outermost_heavy_atom_ang": 0.8, "binding_energy_eV": {"r²SCAN": 293.07, "HSE06": 293.2, "PBEsol": 293.05}, "shifts": [{"from": "free EtCOOH's C bonded to 2 O and C", "eV": {"r²SCAN": -1.9, "HSE06": -2.0, "PBEsol": -1.82}, "initial-state_part_in_r²SCAN_eV": -0.5, "final-state_part_in_r²SCAN_eV": -1.4}], "in_r²SCAN": {"bader_charge_without_and_with_the_hole_e": [1.01, -0.05], "species'_gain_of_bader_electrons_with_the_hole": 0.62, "correction_for_the_hole's_images_already_included_eV": 2.45}}, {"line": "O 1s", "atom": "O3", "which_is": "O in C3H6O2, bonded to H and C", "atoms_like_it_with_itself": 1, "bond_lengths_ang": {"H": [0.97], "C": [1.41]}, "hydrogen_bonds": ["donated to O, 2.21 Å from the H"], "height_over_the_clean_face's_outermost_heavy_atom_ang": 1.4, "binding_energy_eV": {"r²SCAN": 537.9, "HSE06": 537.91, "PBEsol": 537.89}, "shifts": [{"from": "the substrate's own line", "eV": {"r²SCAN": 0.56, "HSE06": 0.63, "PBEsol": 0.58}, "initial-state_part_in_r²SCAN_eV": -0.04, "final-state_part_in_r²SCAN_eV": 0.6}, {"from": "free EtCOOH's O bonded to H and C", "eV": {"r²SCAN": -2.11, "HSE06": -2.12, "PBEsol": -2.12}, "initial-state_part_in_r²SCAN_eV": -1.21, "final-state_part_in_r²SCAN_eV": -0.9}], "in_r²SCAN": {"bader_charge_without_and_with_the_hole_e": [-1.19, null], "species'_gain_of_bader_electrons_with_the_hole": 0.25, "correction_for_the_hole's_images_already_included_eV": 2.48}}, {"line": "C 1s", "atom": "C4", "which_is": "C in C3H6O2, bonded to 3 H and C", "atoms_like_it_with_itself": 1, "bond_lengths_ang": {"H": [1.09, 1.09, 1.09], "C": [1.52]}, "height_over_the_clean_face's_outermost_heavy_atom_ang": 0.1, "binding_energy_eV": {"r²SCAN": 289.81, "HSE06": 289.82, "PBEsol": 289.78}, "shifts": [{"from": "free EtCOOH's C bonded to 3 H and C", "eV": {"r²SCAN": -1.12, "HSE06": -1.13, "PBEsol": -1.17}, "initial-state_part_in_r²SCAN_eV": -0.27, "final-state_part_in_r²SCAN_eV": -0.85}], "in_r²SCAN": {"bader_charge_without_and_with_the_hole_e": [-0.01, -1.12], "species'_gain_of_bader_electrons_with_the_hole": 0.12, "correction_for_the_hole's_images_already_included_eV": 2.4}}, {"line": "C 1s", "atom": "C5", "which_is": "C in C3H6O2, bonded to 2 H and 2 C", "atoms_like_it_with_itself": 1, "bond_lengths_ang": {"H": [1.09, 1.1], "C": [1.52, 1.53]}, "height_over_the_clean_face's_outermost_heavy_atom_ang": 0.8, "binding_energy_eV": {"r²SCAN": 289.96, "HSE06": 290.0, "PBEsol": 289.96}, "shifts": [{"from": "free EtCOOH's C bonded to 2 H and 2 C", "eV": {"r²SCAN": -1.47, "HSE06": -1.48, "PBEsol": -1.49}, "initial-state_part_in_r²SCAN_eV": -0.58, "final-state_part_in_r²SCAN_eV": -0.89}], "in_r²SCAN": {"bader_charge_without_and_with_the_hole_e": [0.03, -1.06], "species'_gain_of_bader_electrons_with_the_hole": 0.22, "correction_for_the_hole's_images_already_included_eV": 2.44}}, {"line": "Si 2p3/2", "atom": "Si6", "which_is": "surface Si bonded to 3 O, and to O of the species", "atoms_like_it_with_itself": 1, "bond_lengths_ang": {"O": [1.61, 1.65, 1.66], "species O": [1.62]}, "height_over_the_clean_face's_outermost_heavy_atom_ang": -1.5, "binding_energy_eV": {"r²SCAN": 107.88, "HSE06": 107.91, "PBEsol": 107.64}, "shifts": [{"from": "the substrate's own line", "eV": {"r²SCAN": -0.21, "HSE06": -0.19, "PBEsol": -0.19}, "initial-state_part_in_r²SCAN_eV": -0.23, "final-state_part_in_r²SCAN_eV": 0.02}], "in_r²SCAN": {"bader_charge_without_and_with_the_hole_e": [3.21, 3.43], "correction_for_the_hole's_images_already_included_eV": 2.25}}, {"line": "C 1s", "atom": "C7", "which_is": "surface C bonded to 3 H, and to C of the species", "atoms_like_it_with_itself": 1, "bond_lengths_ang": {"H": [1.09, 1.09, 1.09], "species C": [1.51]}, "height_over_the_clean_face's_outermost_heavy_atom_ang": 1.6, "binding_energy_eV": {"r²SCAN": 289.92, "HSE06": 289.94, "PBEsol": 289.9}, "in_r²SCAN": {"bader_charge_without_and_with_the_hole_e": [0.02, -1.13], "correction_for_the_hole's_images_already_included_eV": 2.52}}], "agreement_of_the_functionals": {"shifts_whose_sign_they_agree_on": 8, "shifts_whose_sign_they_disagree_on": 0, "their_mean_span": "0.06 eV, or 5% of the shifts' mean size"}, "clean_face's_top_atoms'_binding_energies_in_r²SCAN_eV": ["C bonded to 3 H and Si, 0.7 Å deep: 289.31", "Si bonded to 3 O and C, 1.6 Å deep: 107.43", "O bonded to 2 Si, 1.6 Å deep: 537.11", "Si bonded to 2 O and 2 C, 1.8 Å deep: 106.66", "Si bonded to 4 O, 2.1 Å deep: 108.08"], "structure": {"about": "In Å, with z along the outward normal. The atoms with lines are numbered, and the rest of the species and the slab's nearest atoms follow.", "cell_ang": [[12.048, 0.0, 0.0], [-0.184, 12.041, 0.0], [0.0, 0.0, 24.0]], "atoms": ["O1 0.00 0.00 0.00", "C2 0.50 0.15 1.35", "O3 -0.12 1.24 1.98", "C4 2.78 -0.76 0.59", "C5 2.01 0.35 1.28", "Si6 -0.55 1.17 -0.97", "C7 0.08 -1.08 2.11", "H 3.83 -0.50 0.50", "H 2.72 -1.70 1.14", "H 2.39 -0.94 -0.42", "H 2.36 0.47 2.31", "H 2.20 1.30 0.77", "H 0.25 2.05 1.60", "H -1.01 -1.12 2.16", "H 0.44 -1.98 1.61", "H 0.48 -1.05 3.12", "O -2.13 1.46 -0.95", "O 0.25 2.55 -0.55", "O -0.15 0.74 -2.52", "H -1.42 -1.20 -1.74", "H -2.05 -1.51 -0.14", "Si 1.37 3.05 -1.62", "O 1.84 -0.91 -3.24", "H -5.53 -0.12 -0.46", "Si -3.27 0.31 -1.30", "C -2.34 -1.27 -1.16", "Si 1.36 0.65 -3.12", "O 2.14 1.69 -2.13", "H -5.72 -2.36 0.58", "H -0.68 -3.71 0.56", "O 2.47 4.07 -1.05", "O 0.55 3.86 -2.74"]}, "run_times": ["the ground state of a slab in VASP, in PBEsol and then r²SCAN and then HSE06, with its answer to a field (124 atoms): 1,413 s on 16 vCPUs (Intel Xeon).", "a core hole of a slab in VASP, in PBEsol and then r²SCAN and then HSE06, 7 runs (124 atoms): 511 to 1,258 s each on 16 vCPUs (AMD EPYC, Intel Xeon)."]}